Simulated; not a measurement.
{"formula": "MgZn4Te5", "space_group": "P3m1", "property": "electronic permittivity and Born charges", "method": {"name": "HSE06 perturbation theory, with the ions held, on the structure from r²SCAN+rVV10", "program": "dft", "known_error": "In our tests of HSE06 on 19 crystals without moments, the electronic permittivity was typically 2% from the measured one, and at worst 35% too low."}, "notes": ["Those differ slightly, which adds to the error of any difference between the runs, and can by itself fail a check.", "The indices and the reflectance, at normal incidence, hold well below the gap and above the vibrations, and the polarisability is by Clausius and Mossotti's relation. A single permittivity is a mean over directions, and the single index and the reflectance follow from the mean electronic permittivity. The principal indices are listed lowest first, and the birefringence is their spread.", "Tensors have x along a and y in the plane of a and b, and a Born tensor is that of the atom at its site's listed position, with a row for each direction of the field. An element's sites are numbered in the structure's order.", "The structure's stability wasn't tested in HSE06.", "The values leave out spin–orbit coupling.", "The remaining notes are on the crystal's structure and ground state.", "The gap in r²SCAN+rVV10 is typically 20 to 30% too narrow, by our tests.", "With spin–orbit coupling a gap in r²SCAN+rVV10 is usually too narrow, so it needn't be nearer the real one than the gap without."], "caution": "The crystal's structure or ground state is in some doubt; see the notes after the results.", "structure": {"cell": {"a": 4.33, "c": 35.871}, "sites": [["Mg", "1a", 0, 0, 0], ["Mg", "1a", 0, 0, 0.206], ["Zn", "1a", 0, 0, 0.4065], ["Zn", "1a", 0, 0, 0.6025], ["Zn", "1a", 0, 0, 0.7985], ["Zn", "1b", "1/3", "2/3", 0.1025], ["Zn", "1b", "1/3", "2/3", 0.3086], ["Zn", "1b", "1/3", "2/3", 0.5045], ["Zn", "1b", "1/3", "2/3", 0.7005], ["Zn", "1b", "1/3", "2/3", 0.8964], ["Te", "1a", 0, 0, 0.0778], ["Te", "1a", 0, 0, 0.2838], ["Te", "1a", 0, 0, 0.4801], ["Te", "1a", 0, 0, 0.6761], ["Te", "1a", 0, 0, 0.8721], ["Te", "1b", "1/3", "2/3", 0.1759], ["Te", "1b", "1/3", "2/3", 0.3821], ["Te", "1b", "1/3", "2/3", 0.5781], ["Te", "1b", "1/3", "2/3", 0.7741], ["Te", "1b", "1/3", "2/3", 0.9699]], "relaxed_in": "r²SCAN+rVV10", "starting_structure": "a calculated one from the Alexandria database"}, "values": {"electronic_permittivity": 6.73, "refractive_index": 2.59, "principal_refractive_indices": [2.594, 2.594, 2.596], "birefringence": 0.002, "reflectance_below_the_gap": 0.197, "electronic_polarisability_Å3_per_formula_unit": 45.6, "electronic_permittivity_tensor": [[6.73, 0, 0], [0, 6.73, 0], [0, 0, 6.74]], "born_charges_e": [{"site": "Mg1", "mean": 1.97, "tensor": [[1.75, 0, 0], [0, 1.75, 0], [0, 0, 2.42]]}, {"site": "Mg2", "mean": 1.98, "tensor": [[1.75, 0, 0], [0, 1.75, 0], [0, 0, 2.42]]}, {"site": "Zn1", "mean": 1.95, "tensor": [[1.97, 0, 0], [0, 1.97, 0], [0, 0, 1.9]]}, {"site": "Zn2", "mean": 1.95, "tensor": [[1.97, 0, 0], [0, 1.97, 0], [0, 0, 1.9]]}, {"site": "Zn3", "mean": 1.95, "tensor": [[1.97, 0, 0], [0, 1.97, 0], [0, 0, 1.9]]}, {"site": "Zn4", "mean": 2.08, "tensor": [[2.06, 0, 0], [0, 2.06, 0], [0, 0, 2.11]]}, {"site": "Zn5", "mean": 2.0, "tensor": [[2.02, 0, 0], [0, 2.02, 0], [0, 0, 1.97]]}, {"site": "Zn6", "mean": 1.95, "tensor": [[1.97, 0, 0], [0, 1.97, 0], [0, 0, 1.9]]}, {"site": "Zn7", "mean": 1.95, "tensor": [[1.97, 0, 0], [0, 1.97, 0], [0, 0, 1.9]]}, {"site": "Zn8", "mean": 2.02, "tensor": [[2.02, 0, 0], [0, 2.02, 0], [0, 0, 2.03]]}, {"site": "Te1", "mean": -2.08}, {"site": "Te2", "mean": -2.07, "tensor": [[-2.07, 0, 0], [0, -2.07, 0], [0, 0, -2.08]]}, {"site": "Te3", "mean": -1.95, "tensor": [[-1.97, 0, 0], [0, -1.97, 0], [0, 0, -1.9]]}, {"site": "Te4", "mean": -1.95, "tensor": [[-1.97, 0, 0], [0, -1.97, 0], [0, 0, -1.9]]}, {"site": "Te5", "mean": -1.96, "tensor": [[-1.99, 0, 0], [0, -1.99, 0], [0, 0, -1.9]]}, {"site": "Te6", "mean": -1.97, "tensor": [[-1.72, 0, 0], [0, -1.72, 0], [0, 0, -2.45]]}, {"site": "Te7", "mean": -1.95, "tensor": [[-1.97, 0, 0], [0, -1.97, 0], [0, 0, -1.9]]}, {"site": "Te8", "mean": -1.95, "tensor": [[-1.97, 0, 0], [0, -1.97, 0], [0, 0, -1.9]]}, {"site": "Te9", "mean": -1.95, "tensor": [[-1.97, 0, 0], [0, -1.97, 0], [0, 0, -1.9]]}, {"site": "Te10", "mean": -1.97, "tensor": [[-1.72, 0, 0], [0, -1.72, 0], [0, 0, -2.45]]}]}, "ground_state": {"method": "r²SCAN+rVV10", "program": "dft", "energy_above_hull_meV_per_atom": 17, "magnetic_order": "none"}, "notes_on_the_results": {"notes": ["The field's first k-mesh was too coarse, so HSE06's response is from a finer one.", "The remaining notes are on the crystal's structure and ground state.", "The ground state's band edges weren't searched for again with spin–orbit coupling, so its gap with that may be too wide."]}, "run_times": {"this_property": ["HSE06 single point (20 atoms, 16 k-points): 29 s on 16 vCPUs (AMD EPYC).", "HSE06 DFPT permittivity and Born charges with their ground state (20 atoms, 16 k-points): 16 min on 32 vCPUs (AMD EPYC).", "r²SCAN DFPT permittivity and Born charges with their ground state (20 atoms, 16 k-points): 2.2 min on 16 vCPUs (AMD EPYC).", "r²SCAN DFPT permittivity and Born charges with their ground state (20 atoms, 49 k-points, 242-point k-mesh for the density and further k-points of its own for the field's response): 4.6 min on 16 vCPUs (AMD EPYC).", "HSE06 DFPT permittivity and Born charges with their ground state (20 atoms, 49 k-points, further k-points of its own for the field's response): 11 min on 32 vCPUs (AMD EPYC).", "Together these used 16 vCPU-hours."]}}